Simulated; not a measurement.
{"formula": "Ti2Zn3", "space_group": "P4/m", "property": "magnetic ground state among collinear orders", "method": {"name": "r²SCAN", "program": "dft", "known_error": "On metals with no moment on V to Ni or in an f shell in our tests, it told rightly whether a magnet has a net moment or is an antiferromagnet in 4 of 7, gave moments to 7 of 18 that have no magnetic order, and made weak magnets' moments several times too large. Its competing phases and elements may have used any of our builds. Put on one zero, their energies agreed within 0.13 meV per atom in nine of ten, but about one magnetic run in fifty ended in another state."}, "notes": ["The moments are spins alone, and a site's is that within a sphere whose radius is about 0.4 of its atom's shortest bond.", "r²SCAN can give a metal moments that are too large, or that the real one lacks, and can choose the wrong order."], "caution": "Some of these results are doubtful; see the notes after them.", "structure": {"cell": {"a": 6.232, "c": 3.896}, "sites": [["Ti", "4j", 0.2044, 0.3921, 0], ["Zn", "1a", 0, 0, 0], ["Zn", "1d", 0.5, 0.5, 0.5], ["Zn", "4k", 0.0948, 0.6999, 0.5]], "relaxed_in": "r²SCAN", "starting_structure": "a calculated one, made by putting other elements into a structure from the Materials Project or the Crystallography Open Database and relaxing it with the learned potential PET-OMat"}, "values": {"magnetic_order": "antiferromagnetic", "kind_of_order_is_decided_in_this_method": true, "net_moment_μB_per_formula_unit": 0.0, "site_moments_μB": {"Ti": [0.75, -0.75]}, "list_of_orders": [{"order": "the ground state's order (spins opposed in none of the Ti–Ti pairs at 2.79 Å, all at 2.85 Å, all at 3.90 Å and none at 3.95 Å)", "energy_meV_per_magnetic_atom": -6.4}, {"order": "parallel spins", "energy_meV_per_magnetic_atom": 0}, {"order": "spins opposed in 1/4 of the Ti–Ti pairs at 2.79 Å, 1/4 at 2.85 Å, 3/4 at 3.90 Å and half at 3.95 Å", "energy_meV_per_magnetic_atom": 0.5}, {"order": "spins opposed in none of the Ti–Ti pairs at 2.79 Å, none at 2.85 Å, half at 3.90 Å and none at 3.95 Å", "energy_meV_per_magnetic_atom": 1.2}, {"order": "spins opposed in all of the Ti–Ti pairs at 2.79 Å, none at 2.85 Å, half at 3.90 Å and none at 3.95 Å (0.5 μB on Ti)", "energy_meV_per_magnetic_atom": 43}]}, "ground_state": {"method": "r²SCAN", "program": "dft", "energy_above_hull_meV_per_atom": 66}, "notes_on_the_results": {"notes": ["By their coarse meshes of k-points, the list's energies can be several meV off.", "Another structure of this formula, one from Alexandria in space group I4/mmm, lies 33 meV per atom below the crystal.", "Spins are parallel out to 2.77 Å, and opposed in all of the Ti–Ti pairs at 2.88 Å and in all at 3.90 Å.", "This is the lowest state found from 15 collinear starts. The list's distances and energies, per Ti, are from rougher runs with fewer k-points, on the structure relaxed from parallel spins. With the two compared states relaxed and with the full k-points, this state lies 8.2 meV per Ti below parallel spins. The list leaves out further states, from +3.7 up."]}}